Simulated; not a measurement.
{"formula": "Na3LiBe2H8", "space_group": "P-3m1", "property": "band gap", "method": {"name": "HSE06, without phonons or spin–orbit coupling, but for the values that name the coupling", "program": "dft", "known_error": "In our tests on crystals other than halides to which it gave 4 to 6 eV, HSE06 missed 14 measured band gaps by 0.4 eV on average, nearly always too narrow, and 28 edges of absorption by as much, either way."}, "notes": ["HSE06's band edges were sought on its k-mesh, at points where the ground state's bands lie at or near their edges, and where its own levels pointed to a narrower gap. So a place that symmetry doesn't fix is usually taken from those bands, and is only rough.", "Coordinates of k are in the reciprocal axes of the conventional cell."], "structure": {"cell": {"a": 4.971, "c": 6.362}, "sites": [["Na", "1a", 0, 0, 0], ["Na", "2d", "1/3", "2/3", 0.3287], ["Li", "1b", 0, 0, 0.5], ["Be", "2d", "1/3", "2/3", 0.7705], ["H", "2d", "1/3", "2/3", 0.9899], ["H", "6i", 0.1778, 0.8222, 0.6841]], "relaxed_in": "r²SCAN", "starting_structure": "a calculated one from the Alexandria database"}, "values": {"band_gap_eV": 5.82, "gap_type": "indirect", "valence_top_at": "near k = (0.1, 0.02, 0.04)", "conduction_bottom_at": "M", "least_direct_gap_eV": 6.22, "least_direct_gap_at": "M", "band_gap_with_spin_orbit_eV": 5.82}, "ground_state": {"method": "r²SCAN", "program": "dft", "energy_above_hull_meV_per_atom": 8, "band_gap_eV": 5.27, "magnetic_order": "none"}, "notes_on_the_results": {"notes": ["Spin–orbit coupling doesn't change the gap in r²SCAN on this structure, and so is taken not to change HSE06's."]}, "run_times": {"this_property": ["HSE06 single point with band energies (14 atoms, 36 k-points, bands at 5 k-points): 8 s on 16 vCPUs (Intel Xeon).", "r²SCAN+SOC single point with band energies (14 atoms, 100 k-points, with a search for the band edges over many further k-points): 5 s on 16 vCPUs (AMD EPYC).", "Together these used 3.5 vCPU-minutes.", "Of these, the runs added for a study of the band edges with spin–orbit coupling (methods run: r²SCAN+SOC) used 80 vCPU-seconds.", "A calculation may also rest on runs that weren't added for it."]}}